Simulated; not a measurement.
{"formula": "LaNi2Si2", "space_group": "I4/mmm", "property": "surface energy and work function", "of": {"face": "(0 0 1)", "terminations": ["Si, with 2 Ni at 1.11 Å beneath it as cut", "La, with Si at 1.31 Å beneath it as cut"]}, "method": {"name": "r²SCAN on a slab", "program": "dft", "known_error": "In our r²SCAN tests, work functions were 0.2 eV too low on average and up to 0.7 (37 faces of 16 crystals), and five elements' mean surface energies within 21% of measurement; compounds' are untested."}, "notes": ["The slab has no spin, so any moment that Ni would take up at the face is left out.", "The surface stress is rough: in our test on one face of a metal, it went from 0.8 to 1.9 N/m with the mesh and the thickness.", "The cut breaks 23.8 La–Ni (3.17 Å), 23.8 La–Si (3.18 Å) and 6.0 Si–Si (2.63 Å) bonds per nm², for the two new faces together.", "The slab's two sides differ, so its energy and stress are their means, and any pair of numbers is in the order of the terminations.", "The slab is bare and stoichiometric. A learned potential (PET-OMat) chose its cut and starting positions, from which r²SCAN relaxed it, with its middle held. A reconstruction may have been missed, and no other thickness was tried."], "structure": {"cell": {"a": 4.097, "c": 9.703}, "sites": [["La", "2a", 0, 0, 0], ["Ni", "4d", 0, 0.5, 0.25], ["Si", "4e", 0, 0, 0.3647]], "relaxed_in": "r²SCAN", "starting_structure": "a calculated one from the Materials Project", "slab": {"atoms": 15, "thickness_A": 14.6, "surface_cell": {"a": 4.1, "b": 4.1, "gamma": 90.0}}}, "values": {"mean_surface_energy_J_per_m2": 1.47, "work_function_eV": [4.8, 2.37], "mean_tensile_surface_stress_averaged_over_directions_N_per_m": 0.9, "outer_atoms_move_out_from_slab_middle_A": [{"Si": -0.2}, {"La": -0.21}]}, "ground_state": {"method": "r²SCAN", "program": "dft", "energy_above_hull_meV_per_atom": 0, "magnetic_order": "none"}, "notes_on_the_results": {"notes": ["Another cut of this face gives 1.51 J/m²."]}, "run_times": {"this_property": ["The learned potential PET-OMat, first guess at the structure, which DFT may not use (5 atoms): 8 s on 4 vCPUs (AMD EPYC).", "The learned potential PET-OMat, screening and relaxations of candidate slabs, 3 runs (at most 112 atoms): from 28 s (1 face) to 2.3 min (12 faces) on 16 vCPUs, summing to 3.2 min.", "r²SCAN relaxation in a fixed cell, 5 runs (cell with vacuum, 5 steps): from 21 s (15 atoms, 81 k-points) to 67 s (40 atoms, 36 k-points) on 16 vCPUs (Intel Xeon), summing to 3.9 min.", "r²SCAN single point, 6 runs: from 21 s (10 atoms, 1,372 k-points) to 82 s (40 atoms, 84 k-points, cell with vacuum) on 16 vCPUs (Intel Xeon), summing to 5.5 min.", "r²SCAN single point, 4 runs: from 9 s (5 atoms, 14×14×14 k-mesh) to 38 s (15 atoms, 196 k-points, cell with vacuum) on 4 vCPUs (AMD EPYC), summing to 1.8 min.", "Together these used 3.5 vCPU-hours.", "These runs were for 5 cuts of its faces together."]}}